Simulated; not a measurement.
{"formula": "La3PtGa5O14", "space_group": "P321", "property": "Seebeck coefficient against doping and temperature", "of": {"carriers": "holes"}, "method": {"name": "Boltzmann equation at a constant relaxation time, on HSE06's bands with spin–orbit coupling, as our own script fitted them to its levels and r²SCAN's", "program": "The DFT code and BoltzTraP2 26.3.1", "known_error": "In our only tests with gaps over 1 eV in r²SCAN, on three oxides and TiCoSb, whose gaps reach 2.2 eV, it fell short of all 14 measured coefficients, typically by a third."}, "notes": ["BoltzTraP2 interpolated the bands from 116 k-points that symmetry leaves distinct, and misses further points near the edges by about 2 meV.", "Each mass is that of one parabolic band with as many holes and the same conductivity or Seebeck coefficient.", "While one sign of carrier conducts, the coefficient depends on how the relaxation time changes with energy, and not on its length. The second set of values has scattering in proportion to the density of states, which in doped crystals missed measurements by more, nearly always falling short, and sometimes had the wrong sign.", "The highest power factor is sought among the dopings of 10¹⁷ to 10²¹ per cm³ that give the coefficient the carriers' own sign, and leave the Fermi level within 0.5 eV of the gap.", "Doping only moves the Fermi level in the static crystal's bands, which is crude at 10²¹ per cm³. Phonon drag and polarons are left out, and whether the crystal can be so doped or so heated isn't calculated.", "The remaining notes are on the crystal's structure and ground state.", "In our tests on compounds of Rh, Ir, Pd, Pt or Au with oxygen or a halogen, the gap in r²SCAN was typically 30 to 50% narrower than HSE06's, which may itself be too wide.", "With spin–orbit coupling a gap in r²SCAN is usually too narrow, so it needn't be nearer the real one than the gap without."], "caution": "Some of these results are doubtful; see the notes after them.", "values": {"net_doping_per_cm3": [1e+18, 1e+19, 1e+20, 1e+21], "seebeck_coefficient_microvolt_per_K": {"300 K": [734, 536, 338, 135], "600 K": [753, 554, 355, 146], "900 K": [764, 565, 366, 159]}, "seebeck_coefficient_with_scattering_by_density_of_states_microvolt_per_K": {"300 K": [699, 500, 303, 110], "600 K": [739, 540, 341, 135], "900 K": [767, 569, 370, 170]}, "seebeck_coefficient_by_axis_microvolt_per_K": {"a": {"300 K": [677, 479, 280, 84], "600 K": [722, 523, 324, 117], "900 K": [742, 543, 344, 138]}, "c": {"300 K": [744, 545, 346, 140], "600 K": [756, 558, 358, 149], "900 K": [766, 568, 368, 160]}}, "conductivity_over_relaxation_time_1e18_per_ohm_m_s": {"300 K": [0.003, 0.03, 0.3, 2.6], "600 K": [0.0019, 0.019, 0.18, 1.6], "900 K": [0.0013, 0.013, 0.13, 1.1]}, "conductivity_over_relaxation_time_by_axis_1e18_per_ohm_m_s": {"a": {"300 K": [0.00063, 0.0063, 0.06, 0.38], "600 K": [0.00027, 0.0027, 0.027, 0.2], "900 K": [0.00017, 0.0017, 0.017, 0.14]}, "c": {"300 K": [0.0077, 0.077, 0.77, 7.1], "600 K": [0.005, 0.05, 0.49, 4.4], "900 K": [0.0036, 0.036, 0.35, 3.1]}}, "fermi_level_below_the_valence_band_top_eV": {"300 K": [-0.17, -0.11, -0.05, 0.02], "600 K": [-0.39, -0.27, -0.15, -0.02], "900 K": [-0.61, -0.43, -0.25, -0.06]}, "conductivity_mass_in_electron_masses": {"300 K": [9.4, 9.4, 9.5, 11], "600 K": [15, 15, 15, 18], "900 K": [22, 22, 22, 25]}, "seebeck_mass_in_electron_masses": {"300 K": [6.5, 6.5, 6.4, 5.3], "600 K": [3.7, 3.7, 3.7, 2.9], "900 K": [2.7, 2.7, 2.7, 2.2]}, "highest_power_factor_over_relaxation_time_1e10_W_per_m_K2_s": {"300 K": 5.5, "600 K": 3.9, "900 K": 3.1}, "doping_at_that_power_factor_per_cm3": {"300 K": 5e+20, "600 K": 6e+20, "900 K": 6e+20}, "seebeck_coefficient_at_that_power_factor_microvolt_per_K": {"300 K": 190, "600 K": 201, "900 K": 202}, "gap_of_these_bands_eV": 4.06}, "structure": {"cell": {"a": 8.234, "c": 5.187}, "sites": [["La", "3e", 0.422, 0, 0], ["Pt", "1a", 0, 0, 0], ["Ga", "2d", "1/3", "2/3", 0.4696], ["Ga", "3f", 0.7567, 0, 0.5], ["O", "2d", "1/3", "2/3", 0.8179], ["O", "6g", 0.0833, 0.2217, 0.7605], ["O", "6g", 0.1472, 0.6893, 0.3044]], "relaxed_in": "r²SCAN", "starting_structure": "a guess, made by putting other elements into another crystal's structure, and relaxing or resizing it with learned potentials"}, "ground_state": {"method": "r²SCAN", "program": "dft", "energy_above_hull_meV_per_atom": 0, "magnetic_order": "none"}, "notes_on_the_results": {"notes": ["The holes are so heavy that they may hop rather than move in bands, which the calculation assumes.", "The bands are r²SCAN's, corrected by a fit to HSE06's own levels at 36 k-points. Near the edges the fit misses a point that is left out of it by about 2 meV, on average.", "The bands have a gap of 4.06 eV, against a gap of 2.69 eV in r²SCAN with spin–orbit coupling. HSE06 places f bands only roughly, so these results would be unreliable if the narrow f bands of La lay near a band edge, which this calculation doesn't tell.", "Within 0.3 eV of their top, the valence bands have maxima at Γ (one valley) and at H (one valley, 0.06 eV lower). Valleys with a barrier of under 15 meV between them count as one.", "The values without an axis are for grains of all orientations side by side. It can conduct under 5% as well in the plane of a and b as it does at best, so the coefficient there is of little use."]}, "run_times": {"this_property": ["r²SCAN+SOC single point with band energies, 5 runs (23 atoms, 36 k-points): from 16 s (bands at 4 k-points) to 75 s (bands at 65 k-points) on 16 vCPUs (AMD EPYC), summing to 3.4 min.", "Gaussian-process model of a hybrid's correction to the bands, 3 runs: 1 s each on 4 vCPUs (AMD EPYC), summing to 3 s.", "HSE06+SOC single point with band energies, 4 runs (23 atoms, 16 k-points, light settings): from 3.3 min to 5.3 min (both of those: bands at 6 k-points) on 32 vCPUs, summing to 17 min.", "BoltzTraP2, band interpolation and Boltzmann transport (23 atoms, 12 bands, 116 irreducible k-points): 4 s on 4 vCPUs (AMD EPYC).", "BoltzTraP2, band interpolation and search for valleys (23 atoms, 12 bands, 116 irreducible k-points): 3 s on 4 vCPUs (AMD EPYC).", "Together these used 9.8 vCPU-hours."]}}